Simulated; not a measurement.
{"material": "amorphous C₉₃H₇ at 2.508 g/cm³", "family": "covalent amorphous films", "design": {"base": "C", "second": "H", "second_percent": 7, "third": null, "third_percent": 0, "fourth": null, "fourth_percent": 0, "packing": 75}, "nominal_atomic_percent": {"C": 93.0, "H": 7.0}, "method": "One cell of this glass, which learned potentials quenched from the melt and DFT then relaxed. One cell's values scatter about the glass's. Springs hindered gas molecules from forming while it was hot, and where there is Si they also hinder any O from bonding to C or H. The density is an input. So fast a quench leaves far more dangling bonds than a real film has, and the composition may really crystallise or unmix. VASP then calculated the cells in r²SCAN+rVV10 at one k-point, without spin. A cell counts as relaxed if no force is over 0.15 eV/Å. A learned potential proposes how the ions follow a strain or a field, and directions in which it slides are pinned. That can leave one cell's modulus a fifth too high. The moduli are Voigt's averages, an upper bound. Neighbours are counted within 0.4 Å of the sum of their covalent radii but not across four-membered rings, and their means are over the atoms other than hydrogen. The mean bond length averages each kind of bond's median, and leaves out bonds to hydrogen. The formation energy is from the elements' crystals and molecules, whose runs had their own cutoff and k-meshes, with no correction. The electrons' responses are plain r²SCAN's. The spectrum is of independent electrons on a finer mesh, with the empty bands raised by HSE06's shift. The index is at 633 nm, from ε∞ in a finite field, with that spectrum's dispersion. A defect's absorption can pull a cell's index below √ε∞.", "check_against_measurements": {"summary": "Against measurements on deposited films, at their measured densities, this method's mean error, and its root-mean-square error in a change, were: Young's modulus 15% high and 31% (9 cases, and 4 with no value); index 31% high and 76% (10 cases, and 7 with no value); dielectric constant κ 4% low and 23% (13 cases, and 1 with no value). Over amorphous materials of all sorts, they were 1% high and 2% for 50 bond lengths, and 1% high and 13% for 53 coordination numbers. The index did no better than predicting no change. No formation energy or thermal conductivity was compared.", "properties": {"Young's modulus": {"bar": "missed, with an error in a change of 31%, against a bar of 22% and 143% for predicting no change", "least_change_taken_as_resolved": "37%"}, "dielectric constant κ": {"bar": "missed, with an error in a change of 23%, against a bar of 15% and 40% for predicting no change", "least_change_taken_as_resolved": "27%"}, "mean bond length": {"bar": "missed, with an error in a change of 2.7% among films, against a bar of 2% and 22% for predicting no change", "least_change_taken_as_resolved": "4%"}, "mean coordination number": {"bar": "missed, with an error in a change of 13% (15% among films), against a bar of 10% and 69% for predicting no change", "least_change_taken_as_resolved": "17%"}}, "failed": {"refractive index": "an error in a change of 76%, against a bar of 3.5% and 18% for predicting no change"}}, "atoms_in_the_cell": {"C": 99, "H": 8}, "density_g_per_cm3": 2.508, "youngs_modulus_gpa": 413.516, "mean_coordination": 3.313, "mean_bond_length_angstrom": 1.469, "formation_energy_ev_per_atom": 0.494, "pressure_gpa": 5.708, "bulk_modulus_gpa": 250.006, "shear_modulus_gpa": 168.875, "hse06_gap_between_levels_at_gamma_ev": 0.677, "failures": ["It gave no response to a field. Its ε∞ was very uneven or far too large, as a level in the gap can make it, and is left out."], "structure_from_the_learned_potential": {"cubic_cell_side_angstrom": 9.255, "positions_angstrom": {"C": [[4.37, 2.186, 6.911], [6.04, 7.347, 7.598], [4.397, 4.479, 3.275], [8.573, 5.512, 0.504], [3.181, 3.846, 9.184], [5.961, 1.02, 0.762], [6.195, 8.601, 3.663], [4.935, 6.527, 6.946], [1.901, 3.34, 4.732], [4.471, 6.08, 0.591], [2.879, 4.02, 1.363], [0.897, 5.544, 4.472], [1.706, 8.242, 8.173], [3.667, 0.628, 0.41], [8.77, 6.828, 0.805], [8.637, 3.204, 4.867], [6.011, 4.018, 7.458], [1.215, 1.048, 4.149], [9.104, 4.335, 1.031], [7.05, 1.207, 1.607], [6.809, 4.886, 3.948], [6.397, 5.807, 5.085], [5.174, 5.754, 5.7], [9.194, 7.356, 2.141], [5.953, 1.424, 4.872], [5.46, 8.696, 8.207], [2.523, 6.533, 6.315], [5.902, 2.877, 2.65], [3.107, 8.128, 7.879], [4.196, 7.718, 2.445], [3.55, 7.153, 7.039], [7.299, 7.598, 6.678], [7.523, 5.385, 8.788], [0.508, 6.755, 5.031], [8.008, 7.549, 9.04], [7.058, 2.178, 2.534], [0.771, 1.829, 1.962], [0.44, 2.013, 0.596], [2.497, 0.129, 0.901], [9.029, 3.197, 0.241], [3.589, 1.11, 7.147], [5.681, 3.827, 3.757], [4.153, 3.093, 5.712], [8.219, 0.386, 4.89], [4.699, 1.441, 1.052], [4.725, 2.536, 1.968], [6.421, 3.182, 6.241], [2.046, 8.832, 2.272], [7.143, 5.878, 2.79], [0.247, 1.328, 7.531], [1.864, 4.713, 5.004], [2.737, 1.113, 4.729], [8.522, 2.3, 7.287], [5.821, 6.434, 0.696], [7.285, 1.31, 5.288], [0.743, 2.637, 4.195], [1.913, 4.996, 1.795], [7.789, 2.542, 5.968], [3.654, 6.717, 1.559], [5.3, 0.335, 4.246], [1.009, 0.839, 6.409], [2.252, 6.366, 1.786], [7.347, 6.768, 5.447], [3.347, 8.675, 3.056], [4.115, 4.644, 6.116], [2.806, 5.28, 5.832], [7.931, 0.115, 1.447], [7.247, 4.225, 8.199], [3.829, 0.283, 4.016], [0.616, 4.342, 2.288], [6.292, 6.7, 2.035], [7.852, 8.625, 3.887], [2.981, 2.578, 4.979], [3.873, 5.167, 8.749], [9.221, 5.102, 3.447], [8.477, 6.361, 3.134], [0.353, 0.581, 5.215], [6.29, 9.253, 9.1], [1.484, 9.218, 9.119], [8.197, 4.289, 4.201], [8.249, 3.208, 8.304], [8.383, 7.153, 4.458], [6.737, 6.628, 8.798], [5.58, 7.714, 2.755], [0.753, 2.925, 2.749], [8.763, 8.817, 2.535], [8.545, 7.616, 7.615], [7.546, 8.776, 0.297], [5.672, 2.541, 7.424], [3.795, 3.566, 2.252], [1.435, 7.435, 2.12], [4.759, 4.995, 7.502], [2.44, 0.92, 6.225], [0.651, 7.718, 7.318], [5.523, 2.895, 5.066], [3.993, 0.026, 8.229], [0.899, 0.511, 2.748], [1.21, 7.11, 6.158], [0.667, 1.072, 8.854]], "H": [[3.708, 4.912, 3.97], [3.845, 3.013, 9.03], [7.23, 8.638, 6.338], [4.758, 5.33, 2.697], [3.03, 5.749, 8.391], [7.892, 2.341, 3.164], [2.299, 3.715, 8.556], [6.214, 1.914, 8.099]]}}, "structure_relaxed_by_dft": {"cubic_cell_side_angstrom": 9.255, "positions_angstrom": {"C": [[4.362, 2.195, 6.904], [6.055, 7.336, 7.598], [4.393, 4.485, 3.288], [8.63, 5.529, 0.476], [3.193, 3.823, 9.177], [5.967, 1.03, 0.769], [6.162, 8.6, 3.663], [4.942, 6.525, 6.942], [1.906, 3.348, 4.746], [4.44, 6.107, 0.573], [2.884, 3.994, 1.363], [0.906, 5.564, 4.48], [1.71, 8.223, 8.186], [3.678, 0.632, 0.413], [8.79, 6.859, 0.805], [8.63, 3.211, 4.872], [6.008, 4.042, 7.467], [1.196, 1.056, 4.149], [9.165, 4.36, 1.014], [7.074, 1.245, 1.591], [6.808, 4.896, 3.935], [6.374, 5.831, 5.07], [5.151, 5.778, 5.658], [9.166, 7.365, 2.152], [5.945, 1.421, 4.902], [5.472, 8.692, 8.202], [2.526, 6.541, 6.328], [5.921, 2.883, 2.663], [3.12, 8.104, 7.924], [4.146, 7.717, 2.433], [3.566, 7.16, 7.06], [7.332, 7.547, 6.695], [7.584, 5.392, 8.749], [0.529, 6.8, 5.011], [8.012, 7.568, 9.04], [7.084, 2.189, 2.543], [0.766, 1.834, 1.97], [0.456, 2.017, 0.585], [2.494, 0.161, 0.89], [9.058, 3.214, 0.226], [3.6, 1.099, 7.13], [5.684, 3.83, 3.772], [4.158, 3.11, 5.707], [8.206, 0.357, 4.918], [4.712, 1.435, 1.074], [4.748, 2.548, 1.973], [6.42, 3.193, 6.261], [2.016, 8.851, 2.249], [7.175, 5.878, 2.771], [0.259, 1.34, 7.53], [1.856, 4.726, 5.023], [2.718, 1.119, 4.723], [8.52, 2.292, 7.292], [5.804, 6.417, 0.712], [7.247, 1.286, 5.344], [0.744, 2.639, 4.21], [1.923, 4.988, 1.787], [7.787, 2.539, 5.98], [3.62, 6.726, 1.534], [5.279, 0.321, 4.236], [1.019, 0.857, 6.416], [2.219, 6.358, 1.745], [7.372, 6.733, 5.45], [3.305, 8.673, 3.047], [4.13, 4.657, 6.108], [2.807, 5.294, 5.842], [7.938, 0.134, 1.437], [7.258, 4.226, 8.198], [3.803, 0.274, 4.015], [0.637, 4.345, 2.305], [6.248, 6.698, 2.046], [7.819, 8.63, 3.878], [2.993, 2.598, 4.949], [3.854, 5.157, 8.742], [9.228, 5.107, 3.454], [8.48, 6.374, 3.13], [0.33, 0.559, 5.219], [6.295, 0.007, 9.094], [1.493, 9.215, 9.105], [8.189, 4.287, 4.191], [8.252, 3.204, 8.317], [8.386, 7.153, 4.461], [6.749, 6.607, 8.81], [5.527, 7.67, 2.773], [0.749, 2.923, 2.756], [8.741, 8.819, 2.531], [8.558, 7.614, 7.627], [7.542, 8.787, 0.29], [5.665, 2.561, 7.434], [3.805, 3.568, 2.252], [1.401, 7.434, 2.075], [4.756, 5.017, 7.501], [2.426, 0.913, 6.222], [0.66, 7.712, 7.326], [5.529, 2.904, 5.068], [3.995, 0.031, 8.236], [0.867, 0.516, 2.748], [1.222, 7.127, 6.155], [0.664, 1.071, 8.857]], "H": [[3.693, 4.88, 3.993], [3.875, 2.998, 9.041], [7.281, 8.596, 6.318], [4.724, 5.365, 2.743], [2.989, 5.714, 8.387], [7.902, 2.299, 3.203], [2.326, 3.658, 8.525], [6.199, 1.929, 8.112]]}}, "run_times": ["melt and quenches on learned NEPs in LAMMPS, and an anneal on PET-MAD-S 1.6, 6 runs (102 to 108 atoms): 4,312 to 5,409 s each on 4 vCPUs (AMD EPYC).", "r²SCAN+rVV10 relaxation in VASP, 4 runs (102 to 108 atoms): 305 to 1,126 s each on 16 vCPUs (AMD EPYC).", "r²SCAN response to a field in VASP, with no result: 49 s on 16 vCPUs (AMD EPYC).", "r²SCAN+rVV10 elastic constants in VASP, 4 runs (102 to 108 atoms): 548 to 968 s each on 16 vCPUs (AMD EPYC).", "HSE06 levels in VASP, 2 runs (106 to 107 atoms): 52 to 90 s each on 16 vCPUs (AMD EPYC, Intel Xeon).", "r²SCAN optical spectrum in VASP, 2 runs (106 to 107 atoms): 204 to 357 s each on 16 vCPUs (AMD EPYC, Intel Xeon).", "r²SCAN response to a field in VASP (107 atoms): 672 s on 16 vCPUs (Intel Xeon).", "r²SCAN+rVV10 force constants in VASP (107 atoms): 1,129 s on 16 vCPUs (AMD EPYC)."]}